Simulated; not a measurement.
{"formula": "Hf3CuAl3Si2", "space_group": "P-62m", "property": "plasma frequency and Fermi velocity", "method": {"name": "r²SCAN", "program": "The DFT code and BoltzTraP2 26.3.1", "known_error": "In our tests on 28 metals, its plasma frequencies missed the measured ones by 13% in the median and were mostly too high, most of all in the magnets Fe and FeSn, at 1.7 and 2.6 times the measured."}, "notes": ["BoltzTraP2 interpolated the bands from 792 irreducible k-points. The sums over the Fermi surface are at 300 K, without spin–orbit coupling. The plasma frequency is Drude's, unscreened. All electrons are taken to have one mean free path λ, which isn't calculated. Correlations that make electrons heavier are left out."], "values": {"plasma_frequency_eV": 1.76, "rms_fermi_velocity_1e5_m_per_s": 3.33, "resistivity_times_mean_free_path_1e-16_ohm_m2": 56.3, "lowest_plasma_frequency_eV": 1.74, "highest_plasma_frequency_eV": 1.77, "resistivity_times_mean_free_path_along_best_axis_1e-16_ohm_m2": 55.0, "resistivity_times_mean_free_path_along_worst_axis_1e-16_ohm_m2": 59.0}, "structure": {"cell": {"a": 6.687, "c": 3.741}, "sites": [["Hf", "3f", 0.3959, 0, 0], ["Cu", "1a", 0, 0, 0], ["Al", "3g", 0.7527, 0, 0.5], ["Si", "2d", "1/3", "2/3", 0.5]], "relaxed_in": "r²SCAN", "starting_structure": "a calculated one from the Alexandria database"}, "ground_state": {"method": "r²SCAN", "program": "dft", "energy_above_hull_meV_per_atom": 42, "magnetic_order": "none"}, "notes_on_the_results": {"notes": ["The plasma frequency is 1.77 eV in the ab plane and 1.74 along c, with a root mean square of 1.76. On their own k-mesh, these sums have 0.17 states per eV and atom at the Fermi level.", "The resistivity times λ is 55.0 × 10⁻¹⁶ Ω m² in the ab plane and 59.0 along c, with a harmonic mean of 56.3.", "The remaining notes are on the crystal's structure and ground state.", "Spin–orbit coupling takes the ground state's density of states at the Fermi level from 0.20 to 0.15 per eV per atom."]}, "run_times": {"this_property": ["r²SCAN single point with band energies, 2 runs (9 atoms, 396 k-points): 18 s (bands at 56 k-points) and 25 s (bands at 140 k-points) on 4 vCPUs (AMD EPYC).", "r²SCAN single point with band energies, 5 runs (9 atoms, 396 k-points): from 13 s (bands at 312 k-points) to 22 s (bands at 792 k-points) on 16 vCPUs (AMD EPYC), summing to 82 s.", "BoltzTraP2, band interpolation and Boltzmann transport, 4 runs (9 atoms, 6 bands): from 3 s (140 irreducible k-points) to 9 s (792 irreducible k-points) on 4 vCPUs (AMD EPYC), summing to 21 s.", "Together these used 26 vCPU-minutes."]}}